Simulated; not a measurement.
{"material": "amorphous Nb₆₆Ta₁₃Zn₈Te₁₃ oxide", "family": "optical oxide films and glasses", "design": {"base": "Nb", "second": "Te", "second_percent": 13, "third": "Zn", "third_percent": 8, "fourth": "Ta", "fourth_percent": 13}, "nominal_atomic_percent": {"Nb": 19.91, "O": 69.83, "Ta": 3.92, "Te": 3.92, "Zn": 2.41}, "method": "One cell of this glass, which learned potentials quenched from the melt and DFT then relaxed. One cell's values scatter about the glass's. Springs kept the hot anions from pairing. So fast a quench leaves more disorder than a real glass has, and the composition may really crystallise or unmix. VASP then calculated the cells in r²SCAN+rVV10 at one k-point, without spin. A cell counts as relaxed if no force is over 0.15 eV/Å. A learned potential proposes how the ions follow a strain or a field, and directions in which it slides are pinned. That can leave one cell's modulus a fifth too high. The moduli are Voigt's averages, an upper bound. Neighbours are counted within 1.32 times the cation's usual distance to its three nearest anions, and their means are over the cations. The mean bond length averages each kind of bond's median. The formation energy is from the elements' crystals and molecules, whose runs had their own cutoff and k-meshes, with no correction. The electrons' responses are plain r²SCAN's. The spectrum is of independent electrons on a finer mesh, with the empty bands raised by HSE06's shift. Tauc's line is fitted where α is 30,000 to 200,000 per cm, and no gap is given where it ends well below the cells' lowest transitions. The index is at 633 nm, from ε∞ in a finite field, with that spectrum's dispersion.", "check_against_measurements": {"summary": "Against measurements on dense films and bulk glasses of oxides and oxynitrides, this method's mean error, and its root-mean-square error in a change, were: density 1% low and 5% (45 cases); Young's modulus 18% low and 21% (29 cases); index 1% high and 3% (34 cases); dielectric constant κ 3% low and 37% (76 cases); Tauc gap 13% low and 23% (31 cases, and 1 with no value). Over amorphous materials of all sorts, they were 1% high and 2% for 50 bond lengths, and 1% high and 13% for 53 coordination numbers. No formation energy or thermal conductivity was compared.", "properties": {"density": {"bar": "met", "least_change_taken_as_resolved": "12%"}, "Young's modulus": {"bar": "missed, with an error in a change of 21% (23% among films), against a bar of 11% and 64% for predicting no change", "least_change_taken_as_resolved": "26%"}, "refractive index": {"bar": "missed, with an error in a change of 4.1% among films, against a bar of 3.5% and 19% for predicting no change", "least_change_taken_as_resolved": "7%"}, "dielectric constant κ": {"bar": "missed, with an error in a change of 37% (45% among films), against a bar of 15% and 90% for predicting no change", "least_change_taken_as_resolved": "57%"}, "Tauc gap": {"bar": "missed, with an error in a change of 23%, against a bar of 9% and 39% for predicting no change", "least_change_taken_as_resolved": "26%"}, "mean bond length": {"bar": "missed, with an error in a change of 2.7% among films, against a bar of 2% and 22% for predicting no change", "least_change_taken_as_resolved": "4%"}, "mean coordination number": {"bar": "missed, with an error in a change of 13% (15% among films), against a bar of 10% and 69% for predicting no change", "least_change_taken_as_resolved": "17%"}}}, "atoms_in_the_cell": {"Nb": 20, "O": 71, "Ta": 4, "Te": 4, "Zn": 3}, "density_g_per_cm3": 4.994, "youngs_modulus_gpa": 71.432, "mean_coordination": 5.581, "mean_bond_length_angstrom": 1.975, "formation_energy_ev_per_atom": -2.584, "static_dielectric_constant": 25.923, "refractive_index": 2.148, "tauc_gap_ev": 4.089, "bulk_modulus_gpa": 55.565, "shear_modulus_gpa": 27.779, "electronic_dielectric_constant": 4.38, "hse06_gap_between_levels_at_gamma_ev": 4.167, "failures": [], "structure_from_the_learned_potential": {"cubic_cell_side_angstrom": 11.379, "positions_angstrom": {"Nb": [[0.016, 8.282, 3.842], [1.01, 1.716, 1.1], [10.671, 8.779, 10.575], [7.336, 7.61, 10.308], [2.038, 11.109, 4.118], [9.284, 2.11, 0.367], [1.232, 7.211, 6.451], [7.663, 0.854, 6.376], [2.007, 2.974, 4.232], [8.351, 9.374, 1.703], [4.269, 2.153, 5.99], [9.128, 5.037, 10.522], [8.388, 9.525, 5.014], [7.027, 10.912, 10.19], [6.428, 3.772, 8.105], [4.637, 7.018, 7.812], [5.846, 4.122, 0.307], [9.983, 4.773, 7.419], [0.628, 1.876, 6.943], [4.087, 9.382, 9.992]], "O": [[2.731, 10.009, 5.473], [6.866, 10.595, 1.242], [5.951, 9.105, 10.477], [0.336, 10.095, 4.215], [0.777, 9.87, 11.113], [4.564, 5.306, 0.314], [3.773, 3.57, 4.738], [4.27, 9.223, 7.843], [10.431, 3.051, 6.799], [0.858, 2.249, 8.661], [7.133, 5.793, 10.864], [2.718, 0.484, 0.472], [5.966, 1.61, 5.533], [5.495, 7.093, 6.142], [10.794, 0.961, 0.259], [8.06, 3.667, 0.097], [10.967, 3.036, 1.652], [2.943, 6.627, 7.028], [10.073, 9.335, 1.057], [6.459, 4.04, 2.159], [9.002, 5.753, 6.204], [8.297, 10.919, 3.264], [2.754, 10.605, 9.343], [8.619, 1.737, 5.226], [10.448, 9.465, 8.947], [2.089, 2.865, 6.364], [10.863, 8.241, 5.776], [6.815, 10.679, 5.325], [3.137, 10.32, 2.839], [9.96, 5.506, 0.741], [7.913, 8.095, 5.996], [9.191, 10.694, 6.278], [9.193, 7.167, 10.138], [0.494, 7.298, 10.613], [8.101, 0.994, 10.771], [1.015, 0.082, 2.192], [1.124, 8.545, 2.19], [10.198, 3.285, 10.511], [8.401, 1.99, 2.127], [1.243, 5.347, 1.214], [10.615, 6.601, 3.036], [3.598, 0.63, 7.076], [0.759, 4.38, 3.891], [9.187, 4.495, 3.034], [1.505, 7.287, 4.593], [8.315, 9.481, 10.742], [7.777, 7.671, 1.265], [5.195, 5.414, 8.367], [8.296, 4.598, 8.573], [3.758, 7.564, 9.629], [7.247, 10.991, 8.442], [7.232, 6.124, 3.878], [4.726, 2.45, 0.516], [0.243, 5.692, 6.862], [2.063, 5.132, 9.867], [1.419, 8.785, 7.511], [7.417, 2.167, 7.717], [6.672, 4.566, 6.303], [3.278, 1.145, 4.504], [4.754, 2.981, 7.582], [9.346, 8.687, 3.514], [0.849, 11.34, 7.077], [0.826, 1.474, 4.666], [2.152, 2.567, 2.424], [5.09, 0.02, 10.38], [1.856, 2.647, 11.104], [6.663, 7.489, 8.647], [10.633, 5.193, 9.165], [6.729, 9.034, 3.393], [3.417, 9.158, 0.347], [6.048, 3.413, 9.893]], "Ta": [[2.761, 10.354, 7.387], [7.169, 6.274, 5.663], [1.926, 9.959, 1.253], [11.166, 4.895, 2.296]], "Te": [[6.348, 10.88, 3.188], [2.16, 6.395, 11.177], [7.759, 3.304, 3.348], [3.696, 1.54, 10.584]], "Zn": [[8.602, 6.442, 2.555], [0.709, 3.758, 9.861], [10.894, 9.829, 7.104]]}}, "structure_relaxed_by_dft": {"cubic_cell_side_angstrom": 11.373, "positions_angstrom": {"Nb": [[0.011, 8.278, 3.784], [1.011, 1.707, 1.055], [10.697, 8.754, 10.576], [7.325, 7.577, 10.302], [1.994, 11.137, 4.108], [9.303, 2.14, 0.419], [1.198, 7.231, 6.415], [7.662, 0.853, 6.393], [2.05, 2.995, 4.223], [8.341, 9.31, 1.678], [4.245, 2.146, 6.001], [9.129, 5.02, 10.512], [8.409, 9.546, 4.981], [7.067, 10.904, 10.212], [6.414, 3.787, 8.109], [4.603, 7.016, 7.801], [5.834, 4.132, 0.315], [9.982, 4.776, 7.425], [0.649, 1.885, 6.931], [4.105, 9.412, 9.966]], "O": [[2.687, 10.037, 5.469], [6.862, 10.568, 1.22], [5.981, 9.106, 10.434], [0.311, 10.1, 4.183], [0.756, 9.901, 11.117], [4.492, 5.257, 0.345], [3.815, 3.573, 4.708], [4.242, 9.235, 7.842], [10.438, 3.048, 6.817], [0.905, 2.282, 8.641], [7.099, 5.755, 10.871], [2.729, 0.494, 0.457], [5.95, 1.583, 5.58], [5.483, 7.1, 6.134], [10.822, 0.99, 0.168], [8.039, 3.573, 11.358], [10.938, 2.988, 1.686], [2.914, 6.67, 7.008], [10.091, 9.178, 1.074], [6.586, 4.122, 2.118], [8.984, 5.766, 6.237], [8.311, 10.919, 3.224], [2.741, 10.617, 9.347], [8.598, 1.751, 5.22], [10.426, 9.426, 8.944], [2.109, 2.904, 6.34], [10.851, 8.253, 5.747], [6.835, 10.696, 5.288], [3.116, 10.338, 2.832], [9.757, 5.477, 0.869], [7.921, 8.119, 5.973], [9.197, 10.705, 6.265], [9.18, 7.122, 10.147], [0.554, 7.295, 10.59], [8.159, 0.936, 10.846], [0.987, 0.086, 2.16], [1.141, 8.525, 2.166], [10.267, 3.355, 10.588], [8.369, 2.005, 2.151], [1.136, 5.322, 1.151], [10.603, 6.58, 3.047], [3.508, 0.656, 7.068], [0.785, 4.396, 3.895], [9.233, 4.393, 3.206], [1.497, 7.296, 4.562], [8.342, 9.45, 10.765], [7.696, 7.639, 1.249], [5.131, 5.392, 8.331], [8.297, 4.592, 8.597], [3.815, 7.559, 9.647], [7.302, 11.026, 8.455], [7.27, 6.115, 3.864], [4.773, 2.403, 0.552], [0.223, 5.714, 6.857], [2.111, 5.158, 9.862], [1.39, 8.795, 7.51], [7.413, 2.192, 7.712], [6.666, 4.603, 6.328], [3.283, 1.158, 4.488], [4.763, 2.947, 7.598], [9.334, 8.689, 3.479], [0.81, 11.338, 7.107], [0.842, 1.482, 4.689], [2.127, 2.545, 2.427], [5.095, 0.008, 10.37], [1.914, 2.676, 11.107], [6.677, 7.439, 8.629], [10.639, 5.199, 9.175], [6.734, 9.051, 3.372], [3.411, 9.149, 0.318], [5.977, 3.434, 9.894]], "Ta": [[2.697, 10.351, 7.39], [7.173, 6.309, 5.649], [1.946, 9.959, 1.245], [11.128, 4.857, 2.34]], "Te": [[6.376, 10.898, 3.155], [2.191, 6.378, 11.205], [7.737, 3.284, 3.399], [3.737, 1.557, 10.588]], "Zn": [[8.559, 6.31, 2.436], [0.761, 3.787, 9.849], [10.847, 9.827, 7.112]]}}, "run_times": ["melt and quench on the learned potential PET-MAD-S 1.6 (with VASP's single points, to correct its pressure), 6 runs (100 to 102 atoms): 6,526 to 7,061 s each on 4 vCPUs (AMD EPYC).", "r²SCAN+rVV10 relaxation in VASP, 6 runs (100 to 102 atoms): 857 to 3,128 s each on 16 vCPUs (AMD EPYC, Intel Xeon).", "r²SCAN response to a field in VASP, 4 runs (100 to 102 atoms): 2,947 to 4,434 s each on 16 vCPUs (AMD EPYC, Intel Xeon).", "r²SCAN response to a field in VASP (again, by damped steps, as the Born charges had missed their sum rule) (100 atoms): 4,936 s on 16 vCPUs (AMD EPYC).", "r²SCAN+rVV10 force constants in VASP, 4 runs (100 to 102 atoms): 1,043 to 2,090 s each on 16 vCPUs (AMD EPYC).", "r²SCAN+rVV10 elastic constants in VASP, 6 runs (100 to 102 atoms): 1,765 to 3,091 s each on 16 vCPUs (AMD EPYC).", "HSE06 levels in VASP, 4 runs (100 to 102 atoms): 281 to 408 s each on 16 vCPUs (AMD EPYC).", "r²SCAN optical spectrum in VASP, 4 runs (100 to 102 atoms): 647 to 1,638 s each on 16 vCPUs (AMD EPYC, Intel Xeon)."]}